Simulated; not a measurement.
{"formula": "La2CrGa6", "space_group": "Fm-3m", "property": "relaxed structure and formation energy", "method": {"name": "r²SCAN", "program": "dft", "known_error": "On magnetic metals in our tests, it missed measured formation enthalpies by 0.08 eV per atom and volumes by 2% on average. Its competing phases and elements may have used any of our builds. Put on one zero, their energies agreed within 0.13 meV per atom in nine of ten, but about one magnetic run in fifty ended in another state."}, "notes": ["A learned potential took the relaxation's first steps, and DFT finished it. No distortion of lower symmetry was looked for, except any that an order of spins or orbitals brings, so the crystal may be unstable against one.", "The hull is built from a list of measured and predicted phases of these elements, in the same method. Most of those were relaxed by a learned potential and then loosely by DFT, which in a few left the potential's cell as it was.", "In our tests the cohesive energies of 22 transition metals missed by 0.4 eV per atom on average, and a compound carries its elements' errors in proportion.", "The states at the Fermi level are averaged over about 0.1 eV.", "Our list of phases has no other structure of this formula, so none was compared.", "r²SCAN puts the magnetic metals Cr, Fe and Co too low in energy beside many of their compounds, so one that has been made can seem unstable, most of all where that element is among its competing phases. In our tests, the formation energies of CoSb, Co₂P, Zr₂Co, HfCo₂, FeGe, FeSi and Cr₃Si lay about 0.1 to 0.2 eV per atom above measured ones, but those of Pt's alloys with Cr or Fe (CrPt₃, FePt, FePt₃ and Fe₃Pt) lay about as far below.", "r²SCAN can give a metal moments that are too large, or that the real one lacks, and can choose the wrong order."], "caution": "Some of these results are doubtful; see the notes after them.", "values": {"formation_energy_eV_per_atom": -0.594, "energy_above_hull_meV_per_atom": 18, "cohesive_energy_eV_per_atom": 3.75, "band_gap_eV": 0.0, "states_at_fermi_level_per_eV_per_atom": 0.38, "unenhanced_sommerfeld_coefficient_mJ_per_K2_per_mol_of_atoms": 0.91, "density_g_per_cm3": 6.67, "volume_Å3_per_atom": 20.7, "magnetic_order": "antiferromagnetic", "kind_of_order_is_decided_in_this_method": true, "net_moment_μB_per_formula_unit": 0.0, "dimensions_of_bonding": 3, "is_polar": false, "nearest_neighbours_Å": {"Cr–Ga": 2.63, "La–Ga": 3.23}, "neighbours": {"La": "12 Ga at 3.23 Å [distorted cuboctahedron]", "Cr": "6 Ga at 2.63 Å [octahedron]", "Ga": "1 Cr at 2.63 Å, 4 Ga at 2.70 Å and 4 La at 3.23 Å"}, "shortest_distances_of_other_pairs_Å": {"La–Cr": 3.93}, "lowest_mixture_of_other_formulas": [{"formula": "La3Ga8", "space_group": "Immm", "share_of_atoms": 0.815, "formation_energy_eV_per_atom": -0.727, "structure_is_from": "Alexandria"}, {"formula": "CrGa", "space_group": "P4/mmm", "share_of_atoms": 0.123, "formation_energy_eV_per_atom": -0.126, "structure_is_by_analogy": true}, {"formula": "Cr4Ga", "space_group": "I4/m", "share_of_atoms": 0.062, "formation_energy_eV_per_atom": -0.062, "structure_is_from": "Alexandria"}], "energy_above_that_mixture_meV_per_atom": 18}, "structure": {"cell": {"a": 9.067}, "sites": [["La", "8c", 0.25, 0.25, 0.25], ["Cr", "4a", 0, 0, 0], ["Ga", "24e", 0.2897, 0, 0]], "relaxed_in": "r²SCAN", "before_relaxation": {"source": "a guess, made by putting other elements into a known structure and scaling its cell", "space_group": "Fm-3m", "cell": {"a": 8.971}, "sites": [["La", "8c", 0.25, 0.25, 0.25], ["Cr", "4a", 0, 0, 0], ["Ga", "24e", 0.278, 0, 0]]}}, "notes_on_the_results": {"notes": ["The formation energy is relative to double hcp La, antiferromagnetic bcc Cr and α-Ga.", "In its magnetic order, a distortion strains the crystal by up to 0.5% and shifts atoms by up to 0.02 Å, which is averaged out in the structure that is given."]}, "run_times": {"relaxation_and_ground_state": ["The learned potential PET-OMat, first guess at the structure, which DFT may not use (9 atoms): 12 s on 4 vCPUs (AMD EPYC).", "r²SCAN single point, 3 runs (9 atoms, spin-polarised): from 8 s (4×4×4 k-mesh) to 20 s (8×8×8 k-mesh) on 4 vCPUs (AMD EPYC), summing to 38 s.", "r²SCAN single point, 4 runs (18 atoms, spin-polarised): from 8 s (108 k-points, light settings) to 20 s (256 k-points) on 16 vCPUs (AMD EPYC), summing to 45 s.", "r²SCAN relaxation, 2 runs (spin-polarised, 5 steps): 10 s (9 atoms, 6×6×6 k-mesh) and 16 s (18 atoms, 108 k-points) on 16 vCPUs (AMD EPYC).", "r²SCAN single point with band energies (18 atoms, 256 k-points, bands at 90 k-points, spin-polarised): 54 s on 16 vCPUs (AMD EPYC).", "Together these used 37 vCPU-minutes."]}}